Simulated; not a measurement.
{"formula": "Zr5Fe4Cu", "space_group": "P4/mmm", "property": "altermagnetism and spin splitting", "method": {"name": "r²SCAN", "program": "dft", "known_error": "Its classing of a given order agreed with a second analysis for all 137 antiferromagnets in our tests, so it is as sure as the calculated order and structure."}, "notes": ["The remaining notes are on the crystal's structure and ground state.", "r²SCAN puts the magnetic metals Cr, Fe and Co too low in energy beside many of their compounds, so one that has been made can seem unstable, most of all where that element is among its competing phases.", "r²SCAN can give a metal moments that are too large, or that the real one lacks, and can choose the wrong order."], "structure": {"cell": {"a": 3.223, "c": 16.144}, "sites": [["Zr", "1a", 0, 0, 0], ["Zr", "2g", 0, 0, 0.1989], ["Zr", "2g", 0, 0, 0.3947], ["Fe", "2h", 0.5, 0.5, 0.0991], ["Fe", "2h", 0.5, 0.5, 0.3006], ["Cu", "1d", 0.5, 0.5, 0.5]], "relaxed_in": "r²SCAN", "starting_structure": "a calculated one from the Alexandria database"}, "values": {"is_altermagnet": false, "largest_spin_moment_within_a_sphere_μB": 1.97}, "ground_state": {"method": "r²SCAN", "program": "dft", "energy_above_hull_meV_per_atom": 105, "magnetic_order": "antiferromagnetic"}, "notes_on_the_results": {"notes": ["In the calculated order, spins are parallel out to 5.60 Å, and opposed in 1/5 of the Fe2–Fe2 pairs at 6.44 Å and in none of the Fe1–Fe1 pairs at 6.45 Å. An element's sites are numbered as they come in the structure. The real crystal's pattern can be another.", "It isn't an altermagnet, since a translation takes one spin's atoms to the other's, which makes the two spins' bands the same at every k-point. None of the orders that were searched is one."]}}